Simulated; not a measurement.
{"formula": "Cs2Al2Si3O10", "space_group": "Fdd2", "property": "band gap under pressure", "method": {"name": "r²SCAN, from cells of slightly less and more volume with the shape and atoms relaxed, at 0 K", "program": "dft", "known_error": "In our tests of r²SCAN on nine mostly stiff crystals without moments, the gap's dE/d ln V was on average 1.0 eV from the measured one and its dE/dP 7 meV per GPa, though a soft crystal's error per GPa can be many times that."}, "notes": ["The remaining notes are on the crystal's structure and ground state.", "The gap in r²SCAN is typically 20 to 30% too narrow, by our tests."], "values": {"gap_slope_with_pressure_meV_per_GPa": 213, "gap_slope_with_log_volume_eV": -6.48, "least_direct_gap_slope_with_log_volume_eV": -6.48, "hydrostatic_bulk_modulus_GPa": 30.4}, "structure": {"cell": {"a": 17.916, "b": 19.001, "c": 6.565}, "sites": [["Cs", "16b", 0.0447, 0.1932, 0], ["Al", "16b", 0.0442, 0.0892, 0.494], ["Si", "8a", 0, 0, 0.8777], ["Si", "16b", 0.0965, 0.4608, 0.7532], ["O", "16b", 0.0455, 0.0564, 0.7432], ["O", "16b", 0.0471, 0.4132, 0.9041], ["O", "16b", 0.0595, 0.4579, 0.5229], ["O", "16b", 0.0702, 0.1781, 0.4876], ["O", "16b", 0.1027, 0.0414, 0.3305]], "relaxed_in": "r²SCAN", "starting_structure": "a calculated one from the Materials Project"}, "ground_state": {"method": "r²SCAN", "program": "dft", "energy_above_hull_meV_per_atom": 13, "band_gap_eV": 5.56, "magnetic_order": "none"}, "notes_on_the_results": {"notes": ["With 2% less and more volume (steps of 0.02 in ln V), and the shape and atoms relaxed, the pressure changes by +0.67 and −0.55 GPa, which is a bulk modulus of 30.4 GPa. Each 1% of volume changes a by 0.43%, b by 0.35% and c by 0.22%.", "The r²SCAN gap changes by +128 meV when squeezed and by −131 meV when stretched, so dE/d ln V is −6.48 eV and dE/dP is 213.1 meV per GPa.", "The gap stays direct, so the least direct gap has nearly the same slope."]}, "run_times": {"this_property": ["r²SCAN relaxation in a fixed cell, 6 runs (34 atoms, 81 k-points): from 16 s (1 step) to 56 s (5 steps) on 16 vCPUs (AMD EPYC), summing to 4.1 min.", "r²SCAN single point with band energies, 3 runs (34 atoms, 24 k-points, bands at 36 k-points): 19 to 22 s each on 16 vCPUs (AMD EPYC), summing to 60 s.", "Together these used 82 vCPU-minutes."]}}